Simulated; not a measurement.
{"formula": "Hf3Pd4As4", "space_group": "Pm", "property": "orbital make-up of the electronic states", "method": {"name": "r²SCAN, with Löwdin's projections of the states", "program": "our DFT code", "known_error": "In our tests on 61 crystals, our DFT code and VASP agreed within 0.05 eV on a centre and 1 point on a share nine times in ten, but another choice of orbitals often changes a share by 10 to 60% of itself, and typically moves a centre by 0.1 eV, or by 0.3 for an early metal's d and 0.7 for a metal's p."}, "notes": ["Our DFT code projects the states on free atoms' orbitals, made orthogonal by Löwdin's method, and our own script averages over energy, so counts and shares are approximate.", "A shell's centre is the mean energy of the middle 80% of its filled states, over all its element's atoms, and its marks are the means around their 10% and 90% points. Its count includes its share of the bonds, so a formally empty shell has one too.", "Energies are from the Fermi level, and states are counted down to −12 eV, or −17 for Hf 5d, As 4s and As 4p. A shell may have gaps between its marks, so its centre is a mean and needn't be a level. Weight in a distant band can pull a mark far out, and the centre too.", "Densities of states are of both spins, and are converged to about 5%, except beside narrow peaks and in dips. Those at the Fermi level are averaged over about 0.1 eV, so beside a steep edge they take in its tail.", "The rest of the states lies in shells that aren't named, such as most elements' outer s, or in no orbital, as between the atoms. Most metals' empty p shells aren't projected on, so their neighbours' counts and shares take in part of that weight.", "These states are calculated without spin–orbit coupling, which would split Hf 5d."], "values": {"filled_shells": {"Hf 5d": {"electrons_per_atom": 3.0, "centre_eV": -3.27, "lower_mark_eV": null, "upper_mark_eV": -0.9}, "Pd 4d": {"electrons_per_atom": 9.2, "centre_eV": -3.78, "lower_mark_eV": -5.7, "upper_mark_eV": -1.8}, "As 4s": {"electrons_per_atom": 1.5, "centre_eV": -12.12, "lower_mark_eV": -13.1, "upper_mark_eV": -7.0}, "As 4p": {"electrons_per_atom": 3.7, "centre_eV": -4.23, "lower_mark_eV": -6.6, "upper_mark_eV": -1.2}}, "states_at_the_fermi_level_per_eV_per_atom": 0.08, "mean_states_per_eV_per_atom_in_ranges_from_the_fermi_level": {"−1.5 to 0 eV": 0.45, "−0.3 to 0 eV": 0.1, "0 to 0.3 eV": 0.12, "0 to 1.5 eV": 0.43}, "shares_at_the_fermi_level_percent": {"Hf 5d": 47, "Pd 4d": 23, "As 4p": 23, "As 4s": 2, "the rest": 5}, "states_at_the_fermi_level_per_eV_per_atom_of_its_element": {"Hf 5d": 0.14, "Pd 4d": 0.051, "As 4s": 0.004, "As 4p": 0.051}}, "structure": {"cell": {"a": 6.593, "b": 3.894, "c": 7.689, "beta": 90.56}, "sites": [["Hf", "1a", 0, 0, 0], ["Hf", "1a", 0.4949, 0, 0.1302], ["Hf", "1b", 0.5782, 0.5, 0.5094], ["Pd", "1a", 0.4103, 0, 0.7562], ["Pd", "1a", 0.8945, 0, 0.3808], ["Pd", "1b", 0.1898, 0.5, 0.2571], ["Pd", "1b", 0.6767, 0.5, 0.8796], ["As", "1a", 0.2965, 0, 0.445], ["As", "1a", 0.818, 0, 0.6942], ["As", "1b", 0.27, 0.5, 0.9343], ["As", "1b", 0.7831, 0.5, 0.1934]], "relaxed_in": "r²SCAN", "starting_structure": "a calculated one from the Open Quantum Materials Database"}, "ground_state": {"method": "r²SCAN", "program": "our DFT code", "energy_above_hull_meV_per_atom": 0, "magnetic_order": "none"}, "notes_on_the_results": {"notes": ["Part of Hf 5d lies far down, among the s bands, which pull its lower mark down to −8.5 eV, so that isn't given as a value.", "Within 1.5 eV of the Fermi level the density of states, per eV and atom and averaged over about 0.1 eV, is highest (0.77) at −1.10 eV. Within 1.5 eV of the Fermi level it is lowest (0.069) at −0.05 eV."]}, "run_times": {"this_property": ["Our DFT code, r²SCAN single point with density of states (11 atoms, 270 k-points, 1,530-point k-mesh for the density of states): 1.8 min on 16 vCPUs (AMD EPYC)."]}}